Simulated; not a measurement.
{"formula": "K3Na2SnBi3", "space_group": "Ibca", "property": "Mössbauer parameters", "of": {"nucleus": "119Sn"}, "method": {"name": "r²SCAN+rVV10", "program": "dft", "known_error": "In our tests its isomer shifts missed 27 measured ones by 0.12 mm/s on average, and its splittings were typically a quarter off, and too large for tin(II)."}, "notes": ["The parameters are for atoms at rest. Velocities are for the γ ray of 23.87 keV. The splitting has the sign of eQVzz, for the excited level's tabulated quadrupole moment Q of −132 mb (Stone, IAEA, INDC(NDS)-0833, 2021).", "The isomer shift is against CaSnO₃ or SnO₂, from the density at the nucleus by a straight line that is fitted to the measured shifts of 27 sites. How well it ranks similar crystals hasn't been tested.", "Spin–orbit coupling is left out, which can move the gradients at and beside Sn and Bi. In our tests it moved some heavy elements' by next to nothing, and Bi's in Bi₂Se₃ by over half.", "The remaining notes are on the crystal's structure and ground state.", "Without spin–orbit coupling, the gap in r²SCAN+rVV10 of a compound of Pb, Bi or Po can be far wider than the real one, as it is in PbTe and Bi₂Te₃.", "With spin–orbit coupling a gap in r²SCAN+rVV10 is usually too narrow, so it needn't be nearer the real one than the gap without."], "values": {"sites": {"Sn": {"isomer_shift_mm_per_s": 2.02, "quadrupole_splitting_mm_per_s": 0.52, "Vzz_1e21_V_per_m2": -6.0, "asymmetry": 0.57, "Vzz_axis": "at 35° to its shortest bond (to Bi)"}}}, "structure": {"cell": {"a": 7.137, "b": 16.844, "c": 21.451}, "sites": [["K", "8d", 0.25, 0.0766, 0], ["K", "16f", 0.2171, 0.0783, 0.3343], ["Na", "8e", 0, 0.25, 0.2528], ["Na", "8e", 0, 0.25, 0.412], ["Sn", "8e", 0, 0.25, 0.0825], ["Bi", "8d", 0.25, 0.3529, 0], ["Bi", "16f", 0.2124, 0.1371, 0.1601]], "relaxed_in": "r²SCAN+rVV10", "starting_structure": "a calculated one from the Materials Project"}, "ground_state": {"method": "r²SCAN+rVV10", "program": "dft", "energy_above_hull_meV_per_atom": 0, "magnetic_order": "none"}, "notes_on_the_results": {"notes": ["By Löwdin's projections, Sn's valence shell holds 1.45 s and 2.57 p electrons, of which the p orbital along the axis of Vzz holds 0.87 electrons, and the two across it 0.85 each on average. These counts move charge from anions to cations, so they compare only between sites with like neighbours, and to about 0.03 electron. In our tests an imbalance of under 0.2 electron followed the gradient poorly. In a few test crystals an s electron was worth about +3.6 mm/s of shift, and a p electron −0.4."]}, "run_times": {"this_property": ["r²SCAN+rVV10 single point with electric field gradients (36 atoms, 40 k-points): 41 s on 16 vCPUs (AMD EPYC).", "r²SCAN+rVV10 single point (36 atoms, 40 k-points): 56 s on 16 vCPUs (AMD EPYC).", "Together these used 26 vCPU-minutes."]}}